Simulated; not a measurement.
{"formula": "RbYS2", "space_group": "R-3m", "property": "point defect", "of": {"defect": "Ba on Rb's site"}, "method": {"name": "HSE06 supercell at one k-point, with the atoms held where r²SCAN+rVV10 left them after a search in PBEsol, and corrected for its size", "program": "VASP 6.6.1, with our DFT code for the band gap and the permittivities, and pydefect 0.10.1 for the correction"}, "notes": ["Charges from +1 to −1 were calculated, in a supercell of 48 atoms whose images lie 11.4 Å apart. There, at one mean-value k-point, away from Γ, VASP relaxed nine defect structures with PBEsol, and then, with r²SCAN+rVV10, the best at each charge that the defect held. A relaxation stops, often at its first step in the second functional, once it is predicted to gain under 4 meV more in the first or 8 meV in the second, and that gain is counted. One that runs out of steps may have up to 50 meV left. The size correction (after Kumagai and Oba) uses a static permittivity of 7.2 to 12.4 by axis.", "Only the nearest neighbours are listed, so longer bonds may be left out.", "The remaining notes are on the crystal's structure and ground state.", "The gap in r²SCAN+rVV10 is typically 20 to 30% too narrow, by our tests."], "caution": "Some of these results are doubtful; see the notes after them.", "structure": {"cell": {"a": 4.046, "c": 22.828}, "sites": [["Rb", "3a", 0, 0, 0], ["Y", "3b", 0, 0, 0.5], ["S", "6c", 0, 0, 0.2313]], "relaxed_in": "r²SCAN+rVV10", "starting_structure": "a measured one from the Crystallography Open Database"}, "values": {"host_band_gap_eV": 3.27, "stable_charges": [1, 0], "transition_levels": [{"charges": "+1/0", "above_valence_band_eV": 3.2, "below_conduction_band_eV": 0.07, "kind": "shallow donor"}]}, "ground_state": {"method": "r²SCAN+rVV10", "program": "our DFT code", "energy_above_hull_meV_per_atom": 0, "magnetic_order": "none"}, "notes_on_the_results": {"notes": ["VASP then ran HSE06 on two of the defect's structures and on the perfect cell, with the atoms held. Those are the states that were stable in r²SCAN or might become so, and the hybrid hasn't tested any other charge. The valence-band top is the perfect cell's highest level, moved by r²SCAN's step from its k-point to the true top, and the gap of 3.3 eV is HSE06's by our DFT code.", "As the Fermi level rises through the gap, the defect's charge goes from +1 to 0. (+1/0) is shallow: no deeper state of its electron was found, and a hydrogen-like model with a calculated band mass of 0.54 free-electron masses binds it by roughly 0.069 eV. No negative state was found to be stable in the gap.", "Counting from the valence-band top, the study from r²SCAN+rVV10's energies, in the same gap, has (+1/0) shallow, about 0.069 eV from the conduction-band bottom by a hydrogen-like model.", "At a charge of +1, it has 6 S at 3.20 Å, where Rb had 6 S at 3.30 Å.", "In HSE06 some of the charge is in a band at a charge of 0, so that state is left out.", "At a charge of −1 the extra electrons spread widely from each of the search's usual starting structures that settled in PBEsol, whose conduction band lies too low. So three distorted starting structures were relaxed again at a k-point where that band lies 0.25 eV higher. None gave a settled structure with those electrons localised in the gap. A DX centre isn't ruled out.", "These further numbers aren't settled. A state at a charge of 0 isn't counted, since some of the charge is in a band. If it is counted, then by HSE06's own states, at +1 and 0, (+1/0) lies 0.08 eV below the conduction-band bottom. The energy of so spread an electron depends on the cell. At its one k-point, the perfect crystal's lowest empty level lies 0.26 eV above the conduction-band bottom, and the electron gains up to 0.10 eV by exchange with itself.", "A shallow level's depth isn't the hybrid's own, since the model takes its mass and permittivity from the study in r²SCAN. HSE06 often makes so wide a gap too narrow, by a few tenths of an eV or, in the widest, by over 2 eV, so levels may lie further from one edge or both than is given, and one just inside the true gap may be missed."], "on_the_method": {"known_error": "Twenty donors' levels were 0.13 eV from measured ones on average, but the eight deeper than 0.1 eV were 0.3 off and the worst 1.2."}}, "run_times": {"this_property": ["Our DFT code, r²SCAN single point, 2 runs (4 atoms): 4 s (100 k-points) and 6 s (392 k-points) on 4 vCPUs (AMD EPYC).", "Our DFT code, r²SCAN single point with band energies, 2 runs (4 atoms, 100 k-points): 4 s (bands at 8 k-points) and 6 s (bands at 68 k-points) on 4 vCPUs (AMD EPYC).", "Our DFT code, HSE06 single point (4 atoms, 100 k-points): 10 s on 16 vCPUs (AMD EPYC).", "Our DFT code, r²SCAN single point with band energies (4 atoms, 196 k-points, bands at 4 k-points): 5 s on 4 vCPUs (AMD EPYC).", "Our DFT code, r²SCAN DFPT Γ-point phonons, permittivity and Born charges with their ground state (4 atoms, 100 k-points, further k-points of its own for the field's response): 23 s on 4 vCPUs (AMD EPYC).", "pydefect, finite-size charge corrections, 9 runs: 2 s each on 4 vCPUs (AMD EPYC), summing to 18 s.", "Its runs, timed or not, include those on the perfect crystal, and the semilocal search for the defect's structures."]}}